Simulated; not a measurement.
{"formula": "W", "space_group": "Im-3m", "property": "the elastic constants, and the bulk, shear and Young's moduli, in a hybrid", "method": {"name": "small strains in a hybrid, starting from the crystal as relaxed in B3LYP", "program": "dft", "run_in": "B3LYP", "as_run": ["The DFT code strained the relaxed crystal in B3LYP. Its stresses are corrected for a coarse k-mesh by runs of r²SCAN. r²SCAN has next to no gap there, so that correction is rough. With unscreened exchange a metal's shear constants may be further off."], "in_general": "The crystal is strained slightly along each independent direction, in the hybrid that relaxed it and its own magnetic order. Each cell's atoms are relaxed on a coarse k-mesh, and r²SCAN's change of stress on a fine one corrects for that, except in a magnetic or correlated insulator, or where a strain nearly closes r²SCAN's gap. The moduli are Hill's means at 0 K. The DFT code relaxes the crystal and each strained cell's atoms, and gives the stresses. Our own scripts combine them and fit the constants."}, "caution": "Some of these results are doubtful; see the notes after them.", "structure": {"cell": {"a": 3.196}, "sites": [["W", "2a", 0, 0, 0]], "relaxed_in": "B3LYP", "starting_structure": "a measured one from the Crystallography Open Database"}, "values": {"bulk_modulus_in_GPa": 309, "shear_modulus_in_GPa": 157, "Young's_modulus_in_GPa": 403}, "notes_on_the_results": {"notes": ["The DFT code strained the relaxed crystal in B3LYP. Its stresses are corrected for a coarse k-mesh by runs of r²SCAN. r²SCAN has next to no gap there, so that correction is rough. With unscreened exchange a metal's shear constants may be further off.", "Elastic constants in GPa (atoms relaxed under strains of about 2%): C₁₁ = 537, C₁₂ = 195, C₄₄ = 149.", "A polycrystal, by Hill's mean: bulk modulus 309 GPa, shear modulus 157 GPa, Young's modulus 403 GPa, Poisson's ratio 0.28.", "With 4,096 k-points on the coarse mesh in place of 2,744, the bulk and shear moduli are 304 and 146 GPa, and single strains' stiffnesses move by up to 13%.", "Held at the hybrid's lattice and not its own, and with its atoms relaxed, r²SCAN gives a bulk modulus of 289 GPa and a shear modulus of 151 GPa."], "on_the_method": {"caveats": ["With 4,096 k-points on the coarse mesh in place of 2,744, the bulk and shear moduli are 304 and 146 GPa, and single strains' stiffnesses move by up to 13%."]}}, "run_times": {"this_calculation": ["r²SCAN relaxation in a fixed cell for the elastic constants (1 atom, 29×29×29 k-mesh, 1 step): 7 s on 4 vCPUs (Intel Xeon).", "r²SCAN relaxation in a fixed cell for the elastic constants, 2 runs (1 atom, 29×29×29 k-mesh, 1 step): 8 s each on 16 vCPUs.", "B3LYP relaxation in a fixed cell for the elastic constants, 2 runs (1 atom, 14×14×14 k-mesh, 1 step): 27 to 65 s each on 16 vCPUs.", "r²SCAN single point for the elastic constants, 6 runs (1 atom): from 3 s (16×16×16 k-mesh) to 17 s (29×29×29 k-mesh) on 4 vCPUs, summing to 40 s.", "B3LYP single point for the elastic constants, 2 runs (1 atom, 16×16×16 k-mesh): 95 s each on 16 vCPUs (AMD EPYC).", "Together these used 83 vCPU-minutes."]}}